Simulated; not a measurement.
{"formula": "K2Li(SCN)3", "space_group": "Pna2_1", "property": "elastic stiffness", "method": {"name": "r²SCAN, from the stresses under strains of about 1% with the atoms relaxed, at 0 K", "program": "dft", "known_error": "In our tests of r²SCAN on semiconductors and insulators without moments, the bulk modulus was typically 6% from the measured one (167 crystals), and the shear modulus 4%, mostly too high (57)."}, "notes": ["The constants are the independent ones, in Voigt's notation, with x along a and y in the plane of a and b.", "The first three moduli are a polycrystal's, as Hill's means of Reuss's and Voigt's bounds, and they give the sound speeds and the Debye temperature. The hydrostatic bulk modulus is a single crystal's, in the limit of zero pressure. The minimum conductivity is Cahill's estimate of what vibrations alone would carry in the same solid fully disordered, at high temperature, and isn't the crystal's.", "An elastically stable crystal can still have unstable vibrations.", "The remaining notes are on the crystal's structure and ground state.", "The gap in r²SCAN is typically 20 to 30% too narrow, by our tests."], "structure": {"cell": {"a": 12.091, "b": 9.506, "c": 8.515}, "sites": [["K", "4a", 0.1713, 0.118, 0], ["K", "4a", 0.1764, 0.1341, 0.4999], ["Li", "4a", 0.0853, 0.4655, 0.6466], ["C", "4a", 0.042, 0.7695, 0.2571], ["C", "4a", 0.1142, 0.7498, 0.7473], ["C", "4a", 0.1325, 0.4347, 0.2934], ["N", "4a", 0.0486, 0.2755, 0.7457], ["N", "4a", 0.1437, 0.4319, 0.4306], ["N", "4a", 0.161, 0.6413, 0.7407], ["S", "4a", 0.0478, 0.8988, 0.7554], ["S", "4a", 0.1155, 0.4388, 0.1038], ["S", "4a", 0.1667, 0.8319, 0.272]], "relaxed_in": "r²SCAN", "starting_structure": "a calculated one from the Materials Project"}, "values": {"bulk_modulus_GPa": 17.2, "shear_modulus_GPa": 8.5, "young_modulus_GPa": 22.0, "poisson_ratio": 0.29, "elastically_stable": true, "elastic_constants_GPa": {"C11": 30.7, "C12": 14.4, "C13": 10.2, "C22": 34.9, "C23": 7.9, "C33": 26.7, "C44": 6.2, "C55": 7.4, "C66": 10.4}, "density_g_per_cm3": 1.76, "hydrostatic_bulk_modulus_GPa": 17.0, "bulk_modulus_bounds_GPa": [17.0, 17.5], "shear_modulus_bounds_GPa": [8.3, 8.8], "universal_anisotropy_index": 0.31, "bulk_over_shear_modulus": 2.02, "young_moduli_along_x_y_z_GPa": [22.8, 27.7, 23.0], "linear_compressibilities_along_x_y_z_per_TPa": [16.3, 15.9, 26.5], "longitudinal_sound_speed_km_per_s": 4.03, "transverse_sound_speed_km_per_s": 2.2, "mean_sound_speed_km_per_s": 2.46, "debye_temperature_K": 268, "minimum_lattice_thermal_conductivity_W_per_m_K": 0.63}, "ground_state": {"method": "r²SCAN", "program": "dft", "energy_above_hull_meV_per_atom": 59, "magnetic_order": "none"}, "run_times": {"this_property": ["r²SCAN relaxation in a fixed cell for the elastic constants, 7 runs (48 atoms, 24 k-points): from 32 s (3 steps) to 74 s (5 steps) on 16 vCPUs (AMD EPYC), summing to 6.8 min."]}}